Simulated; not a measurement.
{"formula": "Ba0.75Sr0.25MoO4", "space_group": "I4_1/a", "property": "random alloy", "of": {"alloy": "Ba1-xSrxMoO4", "x": 0.25}, "method": {"name": "r²SCAN on a special quasirandom cell of 120 atoms, at 0 K and without the entropy of mixing; the gap is HSE06's without spin–orbit coupling, self-consistent on one k-point, plus what a dense mesh adds in the end members, and with degenerate band edges averaged", "program": "The DFT code, and icet 4.0 for the arrangement", "known_error": "In our tests on 35 oxides of early transition metals to which it gave over 4 eV, HSE06's gap was always wider than the measured one, mostly an edge of absorption, by 1.0 eV on average; in 15 alloys, mostly of tetrahedral semiconductors, its bowing was 0.2 eV off on average."}, "notes": ["A point with no name holds a band edge of an end member, and in the alloy may lie on a valley's slope.", "In our tests two codes' mixing energies differed by up to 1.3 meV per atom, which here would be 0.04 eV in the interaction parameter.", "The distances are means over each shared site's 8 nearest atoms.", "The formation energy is relative to bcc Ba, fcc Sr (ferromagnetic in r²SCAN, unlike the real metal; the moments lower that metal by about 8 meV per Sr atom), bcc Mo and O₂ molecules.", "Coordinates of k are in the reciprocal axes of the conventional cell."], "values": {"band_gap_eV": 5.49, "band_gap_with_spin_orbit_eV": 5.49, "gap_type": "direct", "valence_top_at": "Γ", "conduction_bottom_at": "Γ", "gaps_to_the_conduction_edge_at_other_points_eV": {"near k = (0.38, 0.36, 1)": 5.64}, "bowing_at_this_x_eV": 0.04, "end_members_gaps_in_this_structure_eV": {"BaMoO4": 5.59, "SrMoO4": 5.25}, "mixing_energy_meV_per_atom": 4.8, "interaction_parameter_eV_per_shared_site": 0.154, "formation_energy_eV_per_atom": -2.759, "density_g_per_cm3": 4.86, "volume_Å3_per_atom": 16.22, "volume_above_vegards_law_percent": 0.0, "mean_nearest_neighbour_distances_Å": {"Ba–O": 2.75, "Sr–O": 2.65}}, "structure": {"origin_choice": 2, "cell": {"a": 5.564, "c": 12.575}, "sites": [[{"Ba": 0.75, "Sr": 0.25}, "4a", 0, 0.25, 0.125], ["Mo", "4b", 0, 0.25, 0.625], ["O", "16f", 0.1252, 0.017, 0.7034]], "relaxed_in": "r²SCAN", "starting_structure": "one between the relaxed BaMoO4 and SrMoO4, both begun in the structure of BaMoO4, which is a measured one from the Crystallography Open Database"}, "ground_state": {"method": "r²SCAN", "program": "dft", "energy_above_hull_meV_per_atom": 5}, "notes_on_the_results": {"notes": ["The structure is the supercell's average, in BaMoO4's symmetry, and the atoms lie up to 0.16 Å from its sites. A learned potential took the relaxation's first steps, and DFT finished it.", "Another structure of this formula, one from the Materials Project in space group P1, is level with the crystal, and has nearly the same volume."]}, "run_times": {"this_property": ["r²SCAN single point, 2 runs (12 atoms): 10 s (4×4×4 k-mesh, spin-polarised) and 10 s (200 k-points) on 4 vCPUs (Intel Xeon).", "r²SCAN relaxation (12 atoms, 4×4×4 k-mesh, 5 steps): 11 s on 4 vCPUs (Intel Xeon).", "r²SCAN single point with band energies, 2 runs (12 atoms, 4×4×4 k-mesh): 8 s (bands at 3 k-points) and 12 s (bands at 44 k-points) on 4 vCPUs (Intel Xeon).", "The learned potential PET-MAD, first guess at the structure, which DFT may not use (12 atoms): 14 s on 4 vCPUs (AMD EPYC).", "r²SCAN single point, 4 runs (12 atoms): from 8 s (200 k-points) to 10 s (80 k-points) on 4 vCPUs (AMD EPYC), summing to 38 s.", "r²SCAN relaxation (12 atoms, 75 k-points, 5 steps): 9 s on 4 vCPUs (AMD EPYC).", "r²SCAN relaxation (120 atoms, 2×2×2 k-mesh, 4 steps): 73 s on 16 vCPUs (AMD EPYC).", "r²SCAN single point with band energies, 4 runs (12 atoms): from 5 s (10 k-points, bands at 2 k-points) to 11 s (75 k-points, bands at 49 k-points) on 4 vCPUs (AMD EPYC), summing to 29 s.", "r²SCAN single point with band energies (120 atoms, 1 k-point, bands at 5 k-points): 52 s on 16 vCPUs (AMD EPYC).", "The learned potential PET-MAD, relaxations of the shaken end members, with the choice of their supercell (120 atoms): 62 s on 4 vCPUs (AMD EPYC).", "HSE06 single point with band energies, 4 runs (12 atoms, bands at 2 k-points): from 11 s to 23 s (both of those: 32 k-points) on 16 vCPUs (AMD EPYC), summing to 66 s.", "icet and the learned potential PET-MAD, search for a special quasirandom structure, and its relaxation to start DFT from (120 atoms): 79 s on 4 vCPUs (AMD EPYC).", "r²SCAN+SOC single point with band energies, 2 runs (12 atoms, 10 k-points, bands at 2 k-points): 10 to 11 s each on 4 vCPUs (AMD EPYC).", "HSE06 single point with unfolded bands (120 atoms, 1 k-point, bands at 2 k-points): 39 min on 16 vCPUs (AMD EPYC).", "Together these used 12 vCPU-hours.", "Its runs, timed or not, include those on its pure end members."]}}